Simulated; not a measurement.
{"formula": "Cs2Co2PaO6", "space_group": "P2_1/m", "property": "effective masses", "method": {"name": "r²SCAN+U without spin–orbit coupling or phonons, as the bare bands' conductivity masses, averaged over each edge's carriers at 300 K", "program": "The DFT code and BoltzTraP2 26.3.1"}, "notes": ["A carrier's mass is the harmonic mean over directions.", "The distance to the next band is the least at one k-point, among the states within 0.1 eV of the edge.", "A density-of-states mass is that of one band with both spins which would hold as many carriers.", "The moments are held in their order, which a real crystal may have lost at 300 K. Another order, even of nearly the same energy, can halve or double a heavy mass.", "Values are capped at 50 mₑ. A heavier mass is only rough, and the interpolation's noise can make it far too light.", "These masses can depend strongly on the U, and with the same U two codes differed by a quarter in one of our tests. Real carriers in such a crystal may hop as small polarons, which are left out.", "In reality an actinide's 5f bands are much changed by spin–orbit coupling and by correlation, which are left out, so the figures for any edge that is made of them are only a rough guide.", "Coordinates of k are in the reciprocal axes of the conventional cell.", "The remaining notes are on the crystal's structure and ground state.", "Few compounds of Pa have been made, so a missing competing phase is likelier than usual.", "In our tests on oxides, the gap in r²SCAN with a U missed measured ones by 0.5 eV on average, and was about as often too wide as too narrow.", "r²SCAN+U can choose the wrong magnetic order, or give one to a crystal that really has none.", "With a U, an order of the d orbitals can distort a crystal far more than it really does."], "caution": "Some of these results are doubtful; see the notes after them.", "structure": {"cell": {"a": 7.311, "b": 6.125, "c": 9.542, "beta": 101.76}, "sites": [["Cs", "2e", 0.171, 0.25, 0.0354], ["Cs", "2e", 0.3208, 0.25, 0.4598], ["Co", "2e", 0.5595, 0.25, 0.8444], ["Co", "2e", 0.9393, 0.25, 0.6466], ["Pa", "2e", 0.7533, 0.25, 0.2511], ["O", "2e", 0.719, 0.25, 0.0107], ["O", "2e", 0.766, 0.25, 0.4781], ["O", "4f", 0.0437, 0.5029, 0.7415], ["O", "4f", 0.4761, 0.5013, 0.7649]], "relaxed_in": "r²SCAN+U (U = 2.3 eV on Co)", "starting_structure": "a calculated one from the Alexandria database"}, "values": {"electron_mass_mₑ": 11, "electron_masses_by_direction_mₑ": {"along b": 3.8, "at 10° from the normal to the ab plane": "over 50", "at 10° from a": "over 50"}, "electron_density_of_states_mass_mₑ": 12, "effective_density_of_conduction_states_at_300_K_per_cm3": 1e+21, "conduction_bottom_at": "near k = (0.04, 0.46, −0.06)", "distance_to_the_next_conduction_band_of_its_spin_eV": 0.0, "distance_to_the_conduction_bottom_of_the_other_spin_eV": 1.33, "hole_mass_mₑ": 4.4, "hole_masses_by_direction_mₑ": {"along b": 1.5, "at 2° from [101]": "over 50", "at 13° from [10−1]": "over 50"}, "hole_density_of_states_mass_mₑ": 5.2, "effective_density_of_valence_states_at_300_K_per_cm3": 3e+20, "valence_top_at": "zone-boundary point k = (0.5, 0, −0.5)", "distance_to_the_next_valence_band_of_its_spin_eV": 0.04, "distance_to_the_valence_top_of_the_other_spin_eV": 0.29}, "ground_state": {"method": "r²SCAN+U", "program": "dft", "energy_above_hull_meV_per_atom": 79, "magnetic_order": "ferrimagnetic"}, "notes_on_the_results": {"notes": ["Electrons, whose edge lies at a point near k = (0.04, 0.46, −0.06): 3.76 mₑ along b, 120 at 10° from the normal to the ab plane and 320 at 10° from a, with a harmonic mean of 10.8. Their density-of-states mass, that of one band with both spins which would hold as many carriers as all their valleys do, is 11.8 mₑ. At the edge's own wavevector, the next band of its spin lies 0.02 eV higher. Among the states within 0.1 eV of the edge, that vertical distance falls to zero. The other spin's edge lies about 1.33 eV higher.", "Holes, whose edge lies at the zone-boundary point k = (0.5, 0, −0.5): 1.51 mₑ along b, 92 at 2° from [101] and 420 at 13° from [10−1], with a harmonic mean of 4.45. Their density-of-states mass, that of one band with both spins which would hold as many carriers as all their valleys do, is 5.22 mₑ. At the edge's own wavevector, the next band of its spin lies 0.09 eV lower. Among the states within 0.1 eV of the edge, that vertical distance falls to about 0.04 eV. The other spin's edge lies about 0.29 eV lower.", "HSE06 puts the valence top at Γ, so the holes' masses may differ from these.", "The remaining notes are on the crystal's structure and ground state.", "The crystal's relaxation began in space group R-3m with 11 atoms in the primitive cell, and didn't keep that symmetry."], "on_the_method": {"known_error": "We have no test on magnets or on bands as narrow as its electrons' and holes', whose masses depend strongly on the functional and the U, and whose real carriers often hop as small polarons."}}, "run_times": {"this_property": ["r²SCAN+U single point with band energies, 6 runs (22 atoms, 90 k-points, spin-polarised): from 2.0 min (bands at 1 k-point) to 9.6 min (bands at 252 k-points) on 16 vCPUs, summing to 35 min.", "BoltzTraP2, band interpolation and Boltzmann transport (22 atoms, 14 bands, 531 irreducible k-points): 5 s on 4 vCPUs (AMD EPYC).", "Together these used 9.5 vCPU-hours."]}}